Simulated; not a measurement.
{"formula": "Mg8Rh2Ag", "space_group": "C2/m", "property": "plasma frequency and Fermi velocity", "method": {"name": "r²SCAN", "program": "The DFT code and BoltzTraP2 26.3.1", "known_error": "In our tests on 28 metals, its plasma frequencies missed the measured ones by 13% in the median and were mostly too high, most of all in the magnets Fe and FeSn, at 1.7 and 2.6 times the measured."}, "notes": ["BoltzTraP2 interpolated the bands from 2240 irreducible k-points. The sums over the Fermi surface are at 300 K, without spin–orbit coupling. The plasma frequency is Drude's, unscreened. All electrons are taken to have one mean free path λ, which isn't calculated. Correlations that make electrons heavier are left out."], "structure": {"cell": {"a": 14.288, "b": 4.452, "c": 6.879, "beta": 113.59}, "sites": [["Mg", "4i", 0.1182, 0, 0.4611], ["Mg", "4i", 0.1798, 0, 0.9228], ["Mg", "4i", 0.3406, 0, 0.7715], ["Mg", "4i", 0.458, 0, 0.2684], ["Rh", "4i", 0.2864, 0, 0.3456], ["Ag", "2a", 0, 0, 0]], "relaxed_in": "r²SCAN", "starting_structure": "a calculated one from the Alexandria database"}, "values": {"plasma_frequency_eV": 4.9, "rms_fermi_velocity_1e5_m_per_s": 7.33, "resistivity_times_mean_free_path_1e-16_ohm_m2": 15.6, "lowest_plasma_frequency_eV": 4.63, "highest_plasma_frequency_eV": 5.04, "resistivity_times_mean_free_path_along_best_axis_1e-16_ohm_m2": 14.4, "resistivity_times_mean_free_path_along_worst_axis_1e-16_ohm_m2": 17.9}, "ground_state": {"method": "r²SCAN", "program": "dft", "energy_above_hull_meV_per_atom": 18, "magnetic_order": "none"}, "notes_on_the_results": {"notes": ["The plasma frequency is 5.04 eV along b, 5.03 at 8° from a and 4.63 at 8° from the normal to the ab plane, with a root mean square of 4.90. On their own k-mesh, these sums have 0.31 states per eV and atom at the Fermi level.", "The resistivity times λ is 14.4 × 10⁻¹⁶ Ω m² at 6° from a, 15.0 along b and 17.9 at 6° from the normal to the ab plane, with a harmonic mean of 15.6."]}, "run_times": {"this_property": ["r²SCAN single point with band energies, 8 runs (11 atoms, 243 k-points): from 11 s (bands at 296 k-points) to 24 s (bands at 1,120 k-points) on 16 vCPUs (AMD EPYC), summing to 2.1 min.", "BoltzTraP2, band interpolation and Boltzmann transport, 4 runs (11 atoms): from 7 s (6 bands, 112 irreducible k-points) to 29 s (7 bands, 2,240 irreducible k-points) on 4 vCPUs (AMD EPYC), summing to 57 s.", "Together these used 37 vCPU-minutes."]}}